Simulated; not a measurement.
{"formula": "La4Rh3Ge", "space_group": "Pmm2", "property": "orbital make-up of the electronic states", "method": {"name": "r²SCAN, with Löwdin's projections of the states", "program": "our DFT code", "known_error": "In our tests on 61 crystals, our DFT code and VASP agreed within 0.05 eV on a centre and 1 point on a share nine times in ten, but another choice of orbitals often changes a share by 10 to 60% of itself, and typically moves a centre by 0.1 eV, or by 0.3 for an early metal's d and 0.7 for a metal's p."}, "notes": ["Our DFT code projects the states on free atoms' orbitals, made orthogonal by Löwdin's method, and our own script averages over energy, so counts and shares are approximate.", "A shell's centre is the mean energy of the middle 80% of its filled states, over all its element's atoms, and its marks are the means around their 10% and 90% points. Its count includes its share of the bonds, so a formally empty shell has one too.", "Energies are from the Fermi level, and states are counted down to −12 eV, or −17 for La 5d, Ge 4s and Ge 4p. A shell may have gaps between its marks, so its centre is a mean and needn't be a level. Weight in a distant band can pull a mark far out, and the centre too.", "Densities of states are of both spins, and are converged to about 5%, except beside narrow peaks and in dips. Those at the Fermi level are averaged over about 0.1 eV, so beside a steep edge they take in its tail.", "The rest of the states lies in shells that aren't named, such as most elements' outer s, or in no orbital, as between the atoms. Most metals' empty p shells aren't projected on, so their neighbours' counts and shares take in part of that weight.", "The d shell of La is wide enough to take in part of the neighbours' states, so its weight in the filled states and at the Fermi level can be too high.", "The f shell of La is empty in the free atom, so its count is mixed in from other states, and its weight in the filled states and at the Fermi level depends much on the projection."], "structure": {"cell": {"a": 4.289, "b": 4.426, "c": 10.335}, "sites": [["La", "1a", 0, 0, 0], ["La", "1b", 0, 0.5, 0.2978], ["La", "1c", 0.5, 0, 0.4963], ["La", "1d", 0.5, 0.5, 0.7766], ["Rh", "1a", 0, 0, 0.7419], ["Rh", "1b", 0, 0.5, 0.5548], ["Rh", "1c", 0.5, 0, 0.2238], ["Ge", "1d", 0.5, 0.5, 0.0843]], "relaxed_in": "r²SCAN", "starting_structure": "a calculated one from the Alexandria database"}, "values": {"filled_shells": {"La 5d": {"electrons_per_atom": 2.1, "centre_eV": -2.11, "lower_mark_eV": -4.3, "upper_mark_eV": -0.4}, "La 4f": {"electrons_per_atom": 0.2, "centre_eV": -1.75, "lower_mark_eV": -3.1, "upper_mark_eV": -0.3}, "Rh 4d": {"electrons_per_atom": 8.4, "centre_eV": -2.33, "lower_mark_eV": -3.2, "upper_mark_eV": -1.3}, "Ge 4s": {"electrons_per_atom": 1.3, "centre_eV": -8.35, "lower_mark_eV": -8.6, "upper_mark_eV": -6.4}, "Ge 4p": {"electrons_per_atom": 2.9, "centre_eV": -2.17, "lower_mark_eV": -3.6, "upper_mark_eV": -0.5}}, "states_at_the_fermi_level_per_eV_per_atom": 0.54, "mean_states_per_eV_per_atom_in_ranges_from_the_fermi_level": {"−1.5 to 0 eV": 0.77, "−0.3 to 0 eV": 0.59, "0 to 0.3 eV": 0.56, "0 to 1.5 eV": 0.81}, "shares_at_the_fermi_level_percent": {"La 5d": 51, "Rh 4d": 15, "Ge 4p": 10, "La 4f": 5, "the rest": 19}, "states_at_the_fermi_level_per_eV_per_atom_of_its_element": {"La 5d": 0.54, "La 4f": 0.058, "Rh 4d": 0.21, "Ge 4s": 0.009, "Ge 4p": 0.43}}, "ground_state": {"method": "r²SCAN", "program": "our DFT code", "energy_above_hull_meV_per_atom": 64, "magnetic_order": "none"}, "notes_on_the_results": {"notes": ["Within 1.5 eV of the Fermi level the density of states, per eV and atom and averaged over about 0.1 eV, is highest (1.49) at the lower end of that range. Within 1.5 eV of the Fermi level it is lowest (0.54) at the Fermi level."]}, "run_times": {"this_property": ["Our DFT code, r²SCAN single point with density of states (8 atoms, 256 k-points, 1,575-point k-mesh for the density of states): 48 s on 16 vCPUs (AMD EPYC)."]}}